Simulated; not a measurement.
{"formula": "LaAuGa2Al", "space_group": "Imm2", "property": "plasma frequency and Fermi velocity", "method": {"name": "r²SCAN", "program": "The DFT code and BoltzTraP2 26.3.1", "known_error": "In our tests on 28 metals, its plasma frequencies missed the measured ones by 13% in the median and were mostly too high, most of all in the magnets Fe and FeSn, at 1.7 and 2.6 times the measured."}, "notes": ["BoltzTraP2 interpolated the bands from 322 irreducible k-points. The sums over the Fermi surface are at 300 K, without spin–orbit coupling. The plasma frequency is Drude's, unscreened. All electrons are taken to have one mean free path λ, which isn't calculated. Correlations that make electrons heavier are left out."], "structure": {"cell": {"a": 4.324, "b": 4.365, "c": 10.877}, "sites": [["La", "2a", 0, 0, 0], ["Au", "2a", 0, 0, 0.36], ["Ga", "2a", 0, 0, 0.5932], ["Ga", "2b", 0, 0.5, 0.2345], ["Al", "2b", 0, 0.5, 0.7382]], "relaxed_in": "r²SCAN", "starting_structure": "a calculated one from the Alexandria database"}, "values": {"plasma_frequency_eV": 4.12, "rms_fermi_velocity_1e5_m_per_s": 7.5, "resistivity_times_mean_free_path_1e-16_ohm_m2": 22.8, "lowest_plasma_frequency_eV": 3.75, "highest_plasma_frequency_eV": 4.43, "resistivity_times_mean_free_path_along_best_axis_1e-16_ohm_m2": 20.1, "resistivity_times_mean_free_path_along_worst_axis_1e-16_ohm_m2": 25.3}, "ground_state": {"method": "r²SCAN", "program": "dft", "energy_above_hull_meV_per_atom": 0, "magnetic_order": "none"}, "notes_on_the_results": {"notes": ["The plasma frequency is 4.43 eV along a, 4.16 along b and 3.75 along c, with a root mean square of 4.12. On their own k-mesh, these sums have 0.24 states per eV and atom at the Fermi level.", "The resistivity times λ is 20.1 × 10⁻¹⁶ Ω m² along a, 23.5 along b and 25.3 along c, with a harmonic mean of 22.8."]}, "run_times": {"this_property": ["r²SCAN single point with band energies, 3 runs (5 atoms, 480 k-points): from 19 s (bands at 152 k-points) to 33 s (bands at 320 k-points) on 4 vCPUs (AMD EPYC), summing to 79 s.", "BoltzTraP2, band interpolation and Boltzmann transport, 2 runs (5 atoms): 6 s (3 bands, 152 irreducible k-points) and 7 s (4 bands, 322 irreducible k-points) on 4 vCPUs (AMD EPYC).", "Together these used 6.1 vCPU-minutes."]}}